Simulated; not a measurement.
{"formula": "BiScO4", "space_group": "Cmmm", "property": "point defect", "of": {"defect": "Gd on Bi's site"}, "method": {"name": "r²SCAN supercell at one k-point, searched from several starting structures in PBEsol, relaxed in VASP, given its energies by single points in our DFT code, corrected for its size, and set against HSE06's band edges, with the 4f electrons of Gd held in the core, as many as Gd³⁺ has, but only in VASP", "program": "VASP 6.6.1 for the supercells' structures, with our DFT code for their energies, our DFT code for the band edges and the permittivity, and pydefect 0.10.1 for the correction", "known_error": "This sort of defect wasn't checked systematically, but donors' levels deeper than 0.1 eV were 0.4 eV from measured ones on average, and anion vacancies' 0.6 eV; any level at which the 4f shell of Gd gains or loses an electron is missing, and so is any charge that needs one, and localised holes were up to 0.8 eV too deep; formation energies were 0.5 eV off for Schottky and Frenkel pairs, nearly all in halides, and a like calculation of neutral oxygen vacancies was 0.8 eV off. All those tests but the oxygen vacancies' had VASP's energies for the supercells, and not our DFT code's. The cells weren't relaxed again in our DFT code, which would usually change the energies only slightly. A capture's relaxation and emission peak are more sensitive to that."}, "notes": ["Charges from +2 to −2 were calculated, in a supercell of 72 atoms whose images lie 9.7 Å apart. There, at one mean-value k-point, away from Γ, VASP relaxed 15 defect structures with PBEsol, and then, with r²SCAN, the best at each charge that the defect held. A relaxation stops, often at its first step in the second functional, once it is predicted to gain under 4 meV more in the first or 8 meV in the second, and that gain is counted. One that runs out of steps may have up to 50 meV left. The size correction (after Kumagai and Oba) uses a static permittivity of 16.5 to 17.6 by axis."], "caution": "Some of these results are doubtful; see the notes after them.", "values": {"host_band_gap_eV": 1.75, "stable_charges": null, "transition_levels": [{"charges": "0/-1", "above_valence_band_eV": null, "below_conduction_band_eV": null}, {"charges": "-1/-2", "above_valence_band_eV": null, "below_conduction_band_eV": null}], "formation_energy_with_fermi_level_at_valence_band_top_eV": {"0": null, "-1": 4.3, "-2": 5.08}, "formation_energy_with_fermi_level_in_mid_gap_eV": null, "growth_for_these_energies": {"chemical_potentials_from_elements_at_0_K_eV": {"Gd": -9.65, "Bi": -3.3}, "in_equilibrium_with": ["the phases into which the crystal would decompose, in its place", "solid BiO₂ from the Materials Project", "solid GdBiO₄ (structure by analogy)"]}, "unpaired_electrons_outside_4f_shells": {"0": null, "-1": 1, "-2": 0}, "capture_of_a_carrier": {"charge_before": -1, "captures": "electron", "zero_phonon_line_eV": 0.97, "relaxation_energy_eV": 0.81, "mean_phonon_energy_meV": 50, "huang_rhys_factor": 16.1, "classical_barrier_to_nonradiative_capture_eV": 0.01, "emission_peak_if_radiative_eV": null, "emission_width_at_300_K_eV": null}}, "structure": {"cell": {"a": 6.735, "b": 6.992, "c": 3.282}, "sites": [["Bi", "2a", 0, 0, 0], ["Sc", "2c", 0.5, 0, 0.5], ["O", "4g", 0.3059, 0, 0], ["O", "4j", 0, 0.1952, 0.5]], "relaxed_in": "r²SCAN", "starting_structure": "a calculated one from the Alexandria database"}, "ground_state": {"method": "r²SCAN", "program": "our DFT code", "energy_above_hull_meV_per_atom": 22, "magnetic_order": "none"}, "notes_on_the_results": {"notes": ["Aligned by the mean electrostatic potential, HSE06's valence-band top lies 0.81 eV below r²SCAN's, and its conduction-band bottom 0.26 eV above r²SCAN's, whose gap is 0.67 eV with the supercell's settings. These values leave out spin–orbit coupling, which widens the ground state's gap by 0.04 eV. Unless it is said below, a deep level stays put while those edges move, so its depth changes by that edge's shift.", "The formation energies and levels are from single points in our DFT code with r²SCAN, at the same k-point, on the structures that VASP relaxed: the perfect cell's and the defect's at charges of +1, 0, −1 and −2. The elements' energies are our DFT code's too, as the chemical potentials are. The structures, the spins, the orbitals that decide which states count, the trapped hole's binding and the relaxation that follows a capture are VASP's. So are r²SCAN's own gap and band edges above. In our DFT code, Gd's seven 4f electrons are in the valence, with their spins parallel to any others.", "At the level (−1/−2) the hole is localised on a single O (one with 1 Bi, 1 Gd and 1 Sc neighbours). Its energy is taken from the orbital that it empties, in the distorted cell with that orbital filled, since r²SCAN would spread it out, and moves with the valence-band top from r²SCAN to HSE06.", "At a charge of −2, it has 6 O at 2.20 to 2.29 Å, where Bi had 6 O at 2.06 to 2.13 Å. At a charge of 0, it has 6 O at 2.16 to 2.43 Å, where Bi had 6 O at 2.06 to 2.13 Å, and two O have formed a bond of 1.56 Å. At a charge of −1 the defect has the localised hole. 73% of its orbital is on one O. The O's bond to Sc, of 2.03 Å, lengthens by 0.14 Å, its bond to Bi, of 2.07 Å, lengthens by 0.09 Å, and its bond to Gd, of 2.29 Å, lengthens by 0.10 Å.", "By these energies the crystal can't form from O₂ at 1000 K and 1 bar (−1.10 eV for O), so, of the growths that its competing phases allow, the one that needs the least of that gas is taken, whether or not it is the best. These energies put the crystal 20 meV per atom above its competing phases of other formulas, which is within the functional's error, so it is taken as level with them, which narrows the chemical potentials' range or fixes them.", "At a charge of −1 the defect can capture an electron from the conduction-band bottom, which frees 0.97 eV. The atoms then move, by 2.6 amu^½ Å in mass-weighted distance, and give 0.81 eV to phonons, so the emission peaks at 0.16 eV. Of that relaxation, 0.28 eV is the correction for the cell's size, mostly for the ions' polarisation beyond it. The motion and its forces are only those within the cell. By the forces that set off that motion, the phonons' mean energy is 50 meV, and so the Huang–Rhys factor is 16. That makes the band 0.48 eV wide at half its height in the cold, and 0.55 eV at 300 K. The two states' parabolas cross 0.01 eV up, which is the classical barrier to capture without light. Any error in HSE06's gap passes into these energies. Stiff modes rule the phonons' mean energy, so the Huang–Rhys factor is a lower bound. This isn't the light of a transition within Gd's own d or f shells, which wasn't calculated. By these energies so much of what the capture frees goes to phonons that it would hardly give light, so its peak and width are only for information. In our tests in GaN, this method's emission peaks were 0.15 to 0.9 eV too low.", "In VASP the 4f electrons of Gd are held in the core, so any band edge, level or trapping that they would bring is left out.", "The charge −1 is stable by only 0.04 eV, which is within this method's error, so it may not be stable at all. This Gd has no valence electron left to give once the defect's charge is −2, so at 0 the further holes are on the host's atoms. Only the nearest neighbours are listed, so longer bonds may be left out.", "With two or more holes, this defect may have a lower structure than the search found, since two O atoms can then bond, and not every pair was tried. So the values that this is likeliest to change aren't given, and the others are for the structures that were found.", "The remaining notes are on the crystal's structure and ground state.", "At its size, the gap in r²SCAN is typically 20 to 40% too narrow, by our tests, and can be under half the real one."]}, "run_times": {"this_property": ["Our DFT code, r²SCAN single point, 6 runs: from 5 s (6 atoms, 128 k-points) to 1.9 min (72 atoms, 1 k-point, spin-polarised, charged cell) on 4 vCPUs, summing to 4.5 min.", "Our DFT code, HSE06 single point with band energies (6 atoms, 216 k-points, bands at 1 k-point): 31 s on 16 vCPUs (AMD EPYC).", "Our DFT code, r²SCAN single point with band energies (6 atoms, 216 k-points, bands at 4 k-points): 6 s on 4 vCPUs (AMD EPYC).", "Our DFT code, r²SCAN DFPT Γ-point phonons, permittivity and Born charges with their ground state (6 atoms, 512 k-points, further k-points of its own for the field's response): 42 s on 16 vCPUs (AMD EPYC).", "pydefect, finite-size charge corrections, 22 runs: 2 to 6 s each on 4 vCPUs (AMD EPYC), summing to 58 s.", "Its runs, timed or not, include those on the perfect crystal, and any on an element, but not those behind its hull of competing phases."]}}